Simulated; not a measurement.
{"formula": "RaGdMn2O5", "space_group": "P4/mmm", "property": "relaxed structure and formation energy", "method": {"name": "r²SCAN+U (U = 1.7 eV on Mn)", "program": "dft", "known_error": "On oxides and halides with a U in our tests, it missed measured formation enthalpies by 0.03 eV per atom and volumes by 1% on average."}, "notes": ["DFT took every step of the relaxation. No distortion of lower symmetry was looked for, except any that an order of spins or orbitals brings, so the crystal may be unstable against one.", "The values with spin–orbit coupling rest on a further run, with no atom moved and the spins started along c. All the others leave it out.", "The hull is built from a list of measured and predicted phases of these elements, in the same method. Most of those were relaxed by a learned potential and then loosely by DFT, which in a few left the potential's cell as it was.", "The energies of the metals with a U, and of O₂, F₂ and Cl₂, each have a shift that is fitted to measured formation enthalpies.", "The states at the Fermi level are averaged over about 0.1 eV.", "A label such as O1 counts that element's sites, in the structure's order.", "The formation energy is relative to bcc Ra, ferromagnetic hcp Gd, Mn's fitted energy and O₂'s fitted energy.", "Our list of phases has no other structure of this formula, so none was compared.", "Nearly all the compounds of Ra from which the hull is built are copies of like elements' compounds, so a missing competing phase is likelier than usual.", "Radium has no stable isotope, so this crystal is radioactive.", "r²SCAN+U can choose the wrong magnetic order, or give one to a crystal that really has none."], "caution": "Some of these results are doubtful; see the notes after them.", "structure": {"cell": {"a": 3.977, "c": 7.703}, "sites": [["Ra", "1a", 0, 0, 0], ["Gd", "1b", 0, 0, 0.5], ["Mn", "2h", 0.5, 0.5, 0.2668], ["O", "1c", 0.5, 0.5, 0], ["O", "4i", 0, 0.5, 0.3141]], "relaxed_in": "r²SCAN+U (U = 1.7 eV on Mn)", "before_relaxation": {"source": "a calculated one, made by putting other elements into a structure from the Materials Project or the Crystallography Open Database, with its cell estimated from like compounds, by learned potentials and a fit to DFT's volumes", "space_group": "P4/mmm", "cell": {"a": 3.964, "c": 7.728}, "sites": [["Ra", "1a", 0, 0, 0], ["Gd", "1b", 0, 0, 0.5], ["Mn", "2h", 0.5, 0.5, 0.2645], ["O", "1c", 0.5, 0.5, 0], ["O", "4i", 0, 0.5, 0.3106]]}}, "values": {"formation_energy_eV_per_atom": -2.762, "energy_above_hull_meV_per_atom": 0, "band_gap_eV": 0.0, "states_at_fermi_level_per_eV_per_atom": 0.09, "unenhanced_sommerfeld_coefficient_mJ_per_K2_per_mol_of_atoms": 0.2, "density_g_per_cm3": 7.81, "volume_Å3_per_atom": 13.54, "magnetic_order": "ferrimagnetic", "kind_of_order_is_decided_in_this_method": false, "net_moment_μB_per_formula_unit": 7.0, "formation_energy_with_spin_orbit_eV_per_atom": -2.761, "band_gap_with_spin_orbit_eV": 0.0, "states_at_fermi_level_with_spin_orbit_per_eV_per_atom": 0.09, "dimensions_of_bonding": 3, "is_polar": false, "nearest_neighbours_Å": {"Mn–O": 2.02, "Gd–O": 2.45, "Ra–O": 2.81}, "neighbours": {"Ra": "12 O (4 at 2.81 and 8 at 3.13 Å) [RaO₁₂ cuboctahedron]", "Gd": "8 O at 2.45 Å [GdO₈ cube]", "Mn": "5 O (4 at 2.02 and 1 at 2.05 Å) [MnO₅ square pyramid]", "O1": "2 Mn at 2.05 Å (180° apart) and 4 Ra at 2.81 Å", "O2": "2 Mn at 2.02 Å (159° apart), 2 Gd at 2.45 Å and 2 Ra at 3.13 Å"}, "shortest_distances_of_other_pairs_Å": {"Gd–Mn": 3.34, "Ra–Mn": 3.48, "Mn–Mn": 3.59, "Ra–Gd": 3.85, "Ra–Ra": 3.98, "Gd–Gd": 3.98}, "lowest_mixture_of_other_formulas": [{"formula": "Ra8Mn8O21", "space_group": "Pm", "share_of_atoms": 0.411, "formation_energy_eV_per_atom": -2.466, "structure_is_by_analogy": true}, {"formula": "MnO", "space_group": "Fm-3m", "share_of_atoms": 0.231, "formation_energy_eV_per_atom": -1.97, "structure_is_from": "the Materials Project"}, {"formula": "Gd2O3", "space_group": "Ia-3", "share_of_atoms": 0.189, "formation_energy_eV_per_atom": -3.81, "structure_is_from": "the Materials Project"}, {"formula": "Ra5Gd8Mn4O21", "space_group": "I4/m", "share_of_atoms": 0.169, "formation_energy_eV_per_atom": -3.164, "structure_is_by_analogy": true}], "energy_above_that_mixture_meV_per_atom": -39}, "notes_on_the_results": {"notes": ["Through its 12 O, Ra shares faces with 4 Ra, 2 Gd and 8 Mn, and corners with 4 Ra and 8 Gd. Through its 8 O, Gd shares faces with 2 Ra, edges with 4 Gd and 8 Mn, and corners with 8 Ra. Through its 5 O, Mn shares faces with 4 Ra, edges with 4 Gd, and corners with 5 Mn (Mn–O–Mn 159 to 180°).", "The relaxed crystal is itself among the listed phases, one built by analogy with a form of BaNdMn₂O₅.", "The magnetic order is undecided, since most of the net moment is that of Gd spins, alone or in chains or layers, on which the other spins' couplings largely cancel, and no order was obtained that differs only in that these alternate.", "Occupations of the d shells' natural orbitals, out of 1 for each spin, with U = 1.7 eV on Mn: Mn, majority 1.00, 0.99 × 2, 0.96, 0.76 and minority 0.16, 0.13, 0.07 × 2, 0.06.", "The electrons with a U may settle in several states, and this is the lowest that a search found in this cell.", "The crystal comes out as a metal with its U, which suits insulators: a U favours moments, and an order of charges or orbitals that would open a gap can be missed."]}, "run_times": {"relaxation_and_ground_state": ["r²SCAN+U single point, 17 runs (spin-polarised): from 23 s (9 atoms, 64 k-points) to 3.0 min (9 atoms, 810 k-points) on 4 vCPUs (Intel Xeon), summing to 19 min.", "r²SCAN+U single point, 6 runs (18 atoms, spin-polarised, light settings): from 17 s to 37 s (both of those: 108 k-points) on 16 vCPUs (Intel Xeon), summing to 2.9 min.", "r²SCAN+U search for the lowest filling of the orbitals, 2 runs (9 atoms, 18 k-points, spin-polarised, light settings): 15 to 23 s each on 4 vCPUs.", "r²SCAN+U relaxation (9 atoms, 294 k-points, spin-polarised, 8 steps): 90 s on 4 vCPUs (AMD EPYC 9R45).", "r²SCAN+U relaxation (9 atoms, 294 k-points, spin-polarised, 7 steps): 81 s on 16 vCPUs (Intel Xeon).", "r²SCAN+U single point with band energies (9 atoms, 810 k-points, bands at 186 k-points, spin-polarised): 66 s on 16 vCPUs (Intel Xeon).", "r²SCAN+U single point with density of states (9 atoms, 144 k-points, 1,152-point k-mesh for the density of states, spin-polarised): 31 s on 16 vCPUs (Intel Xeon).", "r²SCAN+U+SOC single point with density of states (9 atoms, 144 k-points, 1,152-point k-mesh for the density of states): 2.1 min on 16 vCPUs (Intel Xeon).", "Together these used 3.5 vCPU-hours."]}}